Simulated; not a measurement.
{"formula": "PbAuCl3", "space_group": "P2_1/c", "property": "Mössbauer parameters", "of": {"nucleus": "197Au"}, "method": {"name": "r²SCAN+rVV10", "program": "dft", "known_error": "Those of linear gold(I) were 11 to 38% too small, and those of square-planar gold(III) up to 1.9 mm/s off, most of all where the measured one is near zero."}, "notes": ["Spin–orbit coupling is left out, which can move the gradients at and beside Pb and Au. In our tests it moved some heavy elements' by next to nothing, and Bi's in Bi₂Se₃ by over half.", "The remaining notes are on the crystal's structure and ground state.", "In our tests on compounds of Rh, Ir, Pd, Pt or Au with oxygen or a halogen, the gap in r²SCAN+rVV10 was typically 30 to 50% narrower than HSE06's, which may itself be too wide.", "With spin–orbit coupling a gap in r²SCAN+rVV10 is usually too narrow, so it needn't be nearer the real one than the gap without."], "caution": "The crystal's structure or ground state is in some doubt; see the notes after the results.", "values": {"sites": {"Au": {"isomer_shift_mm_per_s": null, "quadrupole_splitting_mm_per_s": -4.05, "Vzz_1e21_V_per_m2": -37.0, "asymmetry": 0.44, "Vzz_axis": "towards a neighbouring Cl"}}}, "structure": {"cell": {"a": 6.68, "b": 8.351, "c": 11.049, "beta": 124.58}, "sites": [["Pb", "4e", 0.1699, 0.0941, 0.2271], ["Au", "4e", 0.3534, 0.6289, 0.3621], ["Cl", "4e", 0.086, 0.172, 0.9438], ["Cl", "4e", 0.2768, 0.6491, 0.9529], ["Cl", "4e", 0.5818, 0.5763, 0.7504]], "relaxed_in": "r²SCAN+rVV10", "starting_structure": "a calculated one from the Alexandria database"}, "ground_state": {"method": "r²SCAN+rVV10", "program": "dft", "energy_above_hull_meV_per_atom": 46, "magnetic_order": "none"}, "notes_on_the_results": {"notes": ["The parameters are for atoms at rest. Velocities are for the γ ray of 77.3 keV. The splitting has the sign of eQVzz, for the ground level's tabulated quadrupole moment Q of +547 mb (Stone, IAEA, INDC(NDS)-0833, 2021).", "At Au the isomer shift comes out as +0.13 mm/s.", "By Löwdin's projections in the DFT code, Au's d orbitals hold 9.66 electrons, and dxy + dx²−y² − (dxz + dyz)/2 − dz² is +0.24, with z along the axis of Vzz. These counts move charge from anions to cations, so they compare only between sites with like neighbours, and to about 0.03 electron. A positive imbalance makes Vzz more positive, but uneven p orbitals, which aren't counted, often outweigh it.", "The isomer shift is against a source in Pt, from the density at the nucleus by a straight line that is fitted to the measured shifts of 12 sites. It misses those by nearly a fifth of their range, so the shift isn't given as a value.", "The remaining notes are on the crystal's structure and ground state.", "The crystal's relaxation moved far from the starting structure."]}, "run_times": {"this_property": ["r²SCAN+rVV10 single point with electric field gradients (20 atoms, 72 k-points): 37 s on 4 vCPUs (Intel Xeon).", "r²SCAN+rVV10 single point (20 atoms, 72 k-points): 28 s on 16 vCPUs (Intel Xeon).", "Together these used 9.9 vCPU-minutes."]}}